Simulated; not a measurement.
{"formula": "Ba3Mg2P4", "space_group": "C2/m", "property": "plasma frequency and Fermi velocity", "method": {"name": "r²SCAN+rVV10", "program": "The DFT code and BoltzTraP2 26.3.1", "known_error": "In our tests on 28 metals, its plasma frequencies missed the measured ones by 13% in the median and were mostly too high, most of all in the magnets Fe and FeSn, at 1.7 and 2.6 times the measured."}, "caution": "Some of these results are doubtful; see the notes after them.", "values": {"plasma_frequency_eV": null, "rms_fermi_velocity_1e5_m_per_s": null, "resistivity_times_mean_free_path_1e-16_ohm_m2": null}, "structure": {"cell": {"a": 16.784, "b": 4.464, "c": 7.071, "beta": 112.52}, "sites": [["Ba", "2a", 0, 0, 0], ["Ba", "4i", 0.1402, 0, 0.562], ["Mg", "4i", 0.3243, 0, 0.0272], ["P", "4i", 0.2063, 0, 0.175], ["P", "4i", 0.4862, 0, 0.3309]], "relaxed_in": "r²SCAN+rVV10", "starting_structure": "a calculated one from the Open Quantum Materials Database"}, "ground_state": {"method": "r²SCAN+rVV10", "program": "dft", "energy_above_hull_meV_per_atom": 7, "magnetic_order": "none"}, "notes_on_the_results": {"notes": ["BoltzTraP2 interpolated the bands from 704 irreducible k-points. The sums over the Fermi surface are at 300 K, without spin–orbit coupling. The plasma frequency is Drude's, unscreened. All electrons are taken to have one mean free path λ, which isn't calculated. Correlations that make electrons heavier are left out. The figures below failed a check, so they are only a guide, and aren't given as values.", "The plasma frequency is 0.24 eV along c, 0.24 along b and 0.08 normal to the bc plane, with a root mean square of 0.20. The root-mean-square velocity is 1.93 × 10⁵ m/s. On their own k-mesh, these sums have 0.011 states per eV and atom at the Fermi level.", "The resistivity times λ is 1800 × 10⁻¹⁶ Ω m² along b, 1800 along c and 11000 normal to the bc plane, with a harmonic mean of 2500. A product of over 999 isn't given as a value, since it is only rough, and the k-mesh's noise can make it far too low.", "With under 0.02 states per eV and atom at the Fermi level the sums are unsure, since the k-meshes may miss or misjudge such small pockets of carriers. The valence and conduction bands overlap by next to nothing, if at all, so the number of carriers depends strongly on the temperature.", "A plasma frequency under 0.2 eV may be mostly the k-mesh's noise.", "The remaining notes are on the crystal's structure and ground state.", "The ground state's bands, in r²SCAN+rVV10, touch or overlap only slightly, and that functional can close a real gap."]}, "run_times": {"this_property": ["r²SCAN+rVV10 single point with band energies, 5 runs (9 atoms, 200 k-points): from 8 s (bands at 112 k-points) to 17 s (bands at 704 k-points) on 16 vCPUs (AMD EPYC), summing to 57 s.", "BoltzTraP2, band interpolation and Boltzmann transport, 3 runs (9 atoms, 2 bands): from 2 s (112 irreducible k-points) to 2 s (704 irreducible k-points) on 4 vCPUs (AMD EPYC), summing to 6 s.", "Together these used 16 vCPU-minutes."]}}